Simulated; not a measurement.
{"formula": "AcCuIrO5", "space_group": "P-1", "property": "magnetic ground state among collinear orders", "method": {"name": "r²SCAN", "program": "dft", "known_error": "On insulators without a U in our tests, it told rightly whether a magnet has a net moment or is an antiferromagnet in 124 of 135, missed measured ordered moments by 0.4 μB on average, and gave an order to 9 of 22 that really have none."}, "notes": ["The moments are spins alone, and a site's is that within a sphere whose radius is about 0.4 of its atom's shortest bond. That holds only a third to three quarters of a 4d or 5d ion's spin.", "A label such as Ir2 counts that element's sites, in the structure's order.", "The values leave out spin–orbit coupling.", "r²SCAN binds monovalent Cu in oxides too weakly against divalent Cu and the metal, by about 0.1 eV for each Cu atom in our test against measurement. So it makes Cu₂O unstable against CuO and Cu, though the real one is stable.", "The magnetic orders were compared without spin–orbit coupling, which is strong on Ir, and can change which is lowest."], "caution": "Some of these results are doubtful; see the notes after them.", "structure": {"cell": {"a": 5.35, "b": 5.89, "c": 7.047, "alpha": 98.02, "beta": 93.28, "gamma": 112.28}, "sites": [["Cu", "2i", 0.42, 0.8131, 0.3075], ["Ac", "2i", 0.3152, 0.6246, 0.7794], ["Ir", "1a", 0, 0, 0], ["Ir", "1b", 0, 0, 0.5], ["O", "2i", 0.0954, 0.7223, 0.4238], ["O", "2i", 0.1823, 0.0214, 0.7601], ["O", "2i", 0.219, 0.3528, 0.0777], ["O", "2i", 0.2953, 0.9096, 0.096], ["O", "2i", 0.3787, 0.2414, 0.4891]], "relaxed_in": "r²SCAN", "starting_structure": "a calculated one from the Alexandria database"}, "values": {"magnetic_order": "antiferromagnetic", "kind_of_order_is_decided_in_this_method": null, "net_moment_μB_per_formula_unit": 0.0, "site_moments_μB": {"Cu": [0.48, -0.48], "Ir2": [0.66, -0.66], "Ir1": [0.78, -0.78], "O2": [0.05, -0.05], "O1": [0.09, -0.09], "O4": [0.15, -0.15], "O3": [0.21, -0.21], "O5": [0.1, -0.1]}, "with_spin_orbit": null, "without_it_on_the_same_k_points": null, "list_of_orders": [{"order": "spins opposed in none of the Cu–Ir2 pairs at 3.03 Å, all of the Cu–Cu pairs at 3.10 Å, all of the Ir1–Ir2 pairs at 3.52 Å, none of the Cu–Ir1 pairs at 3.60 Å, all at 3.79 Å and all at 4.59 Å", "energy_meV_per_magnetic_atom": -40}, {"order": "the ground state's order (spins opposed in none of the Cu–Ir2 pairs at 3.03 Å, all of the Cu–Cu pairs at 3.10 Å, all of the Ir1–Ir2 pairs at 3.52 Å, none of the Cu–Ir1 pairs at 3.60 Å, all at 3.79 Å and none at 4.59 Å)", "energy_meV_per_magnetic_atom": -40}, {"order": "spins opposed in all of the Cu–Ir2 pairs at 3.03 Å, none of the Cu–Cu pairs at 3.10 Å, all of the Ir1–Ir2 pairs at 3.52 Å, none of the Cu–Ir1 pairs at 3.60 Å, none at 3.79 Å and none at 4.59 Å", "energy_meV_per_magnetic_atom": -34}, {"order": "spins opposed in none of the Cu–Ir2 pairs at 3.03 Å, all of the Cu–Cu pairs at 3.10 Å, none of the Ir1–Ir2 pairs at 3.52 Å, all of the Cu–Ir1 pairs at 3.60 Å, none at 3.79 Å and none at 4.59 Å", "energy_meV_per_magnetic_atom": -20}, {"order": "Cu opposed to Ir (spins opposed in all of the Cu–Ir2 pairs at 3.03 Å, none of the Cu–Cu pairs at 3.10 Å, none of the Ir1–Ir2 pairs at 3.52 Å, all of the Cu–Ir1 pairs at 3.60 Å, all at 3.79 Å and all at 4.59 Å)", "energy_meV_per_magnetic_atom": -16.0}, {"order": "parallel spins (0.2 to 0.8 μB on Ir)", "energy_meV_per_magnetic_atom": 0}]}, "ground_state": {"method": "r²SCAN", "program": "dft", "energy_above_hull_meV_per_atom": 17}, "notes_on_the_results": {"notes": ["By their coarse meshes of k-points, the list's energies can be several meV off.", "The crystal's relaxation began in space group C2/c with 16 atoms in the primitive cell, and didn't keep that symmetry.", "Spins are parallel out to 3.03 Å, and opposed in all of the Cu–Cu pairs at 3.10 Å and in all of the Cu–Ir2 pairs at 3.15 Å. The pairs that O bridges at over 140° are Cu–O–Ir at 3.60 Å (142°), all parallel.", "This is the lowest state found from 32 collinear starts. The list's distances and energies, per Cu or Ir atom, are from rougher runs with fewer k-points, on one structure close to the final one. The comparison of the orders puts this state 37 meV per Cu or Ir atom below parallel spins. The order that is lowest in the list has no final run to set against this one, so the pattern of the opposed spins is in doubt. The list leaves out further states, from −17.3 up. In the list, the states at −20, −16.0 and 0 are metals.", "Parallel spins gain 135 meV per Cu or Ir atom in a state that another run of the search reached, and that their final run lacks. The comparison of the orders is with that run, which may have another k-mesh and has a net moment of 1.9 μB per formula unit, against their final run's 3.0, so that some of its spins are reversed or lost. So the difference isn't counted as a coupling of the spins, and parallel ones may lie lower still.", "Without a U, the gap in r²SCAN of a compound with moments on an open d shell can be several times too narrow."]}}